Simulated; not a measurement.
{"formula": "GaAlSb2", "space_group": "P-4m2", "property": "core-level binding energy in X-ray photoemission", "of": {"line": "Al 2p3/2"}, "method": {"name": "HSE06 without the valence electrons' spin–orbit coupling, with a core electron taken out of one atom in a supercell of 32 atoms, and the valence electrons relaxed (ΔSCF)", "program": "dft", "known_error": "In our tests without moments, this calculation in HSE06 missed 25 measured lines of B to Ti by 0.45 eV on average, mostly on the low side."}, "notes": ["The hole leaves the supercell charged. The DFT code adds 0.17 eV for its periodic images, with the electrons' permittivity of 12.4 that it gives in r²SCAN.", "Counted from the valence band's top, an energy tells as much of that top as of the atom's charge, and a spectrum that is counted from the Fermi level would lie higher.", "If the valence band's top is mainly of the p states of Sb, spin–orbit coupling would raise it, and the energy with it, by tenths of an eV.", "The energies are the calculation's own, with no measured line to set their scale. In the supercell, the DFT code's search for a lower state of the electrons was off. Satellites, vibrations and surfaces are left out.", "The remaining notes are on the crystal's structure and ground state.", "Without spin–orbit coupling, a narrow gap in r²SCAN+rVV10 of a compound of Sb, Te, Hg or Tl can be too wide as well as too narrow.", "With spin–orbit coupling a gap in r²SCAN+rVV10 is usually too narrow, so it needn't be nearer the real one than the gap without."], "values": {"binding_energy_from_the_valence_band_top_eV": 73.0, "counted_from": "the valence band's top"}, "structure": {"cell": {"a": 4.338, "c": 6.129}, "sites": [["Ga", "1a", 0, 0, 0], ["Al", "1c", 0.5, 0.5, 0.5], ["Sb", "2g", 0, 0.5, 0.2487]], "relaxed_in": "r²SCAN+rVV10", "starting_structure": "an ordered model of a disordered alloy, made by putting other elements into a structure from the Materials Project or the Crystallography Open Database and relaxing it with the learned potential PET-OMat"}, "ground_state": {"method": "r²SCAN+rVV10", "program": "dft", "energy_above_hull_meV_per_atom": 4, "magnetic_order": "none"}, "notes_on_the_results": {"notes": ["The same calculation in plain r²SCAN gives 74.66 eV. Part of that difference is the core's own, and alike in all of the element's crystals."]}, "run_times": {"this_property": ["HSE06 single point (4 atoms, 64 k-points): 9 s on 16 vCPUs (AMD EPYC).", "r²SCAN DFPT permittivity and Born charges with their ground state (4 atoms, 256 k-points, 2,048-point k-mesh for the density and further k-points of its own for the field's response): 1.7 min on 4 vCPUs (AMD EPYC).", "pydefect, image-charge correction: 3 s on 4 vCPUs (AMD EPYC).", "HSE06 ΔSCF core-level binding energy from a ground state and a spin-polarised core-hole run (32 atoms, 2×2×2 k-mesh): 5.5 min on 32 vCPUs (AMD EPYC).", "r²SCAN+rVV10 single point (4 atoms, 64 k-points): 5 s on 4 vCPUs (AMD EPYC).", "r²SCAN single point (4 atoms, 64 k-points): 5 s on 4 vCPUs (AMD EPYC).", "r²SCAN ΔSCF core-level binding energy from a ground state and a spin-polarised core-hole run (32 atoms, 2×2×2 k-mesh): 32 s on 16 vCPUs (AMD EPYC).", "Together these used 3.2 vCPU-hours."]}}